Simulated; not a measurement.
{"formula": "Rb3IO5", "space_group": "Cmcm", "property": "orbital make-up of the electronic states", "method": {"name": "r²SCAN, with Löwdin's projections of the states", "program": "our DFT code", "known_error": "In our tests on 61 crystals, our DFT code and VASP agreed within 0.05 eV on a centre and 1 point on a share nine times in ten, but another choice of orbitals often changes a share by 10 to 60% of itself, and typically moves a centre by 0.1 eV, or by 0.3 for an early metal's d and 0.7 for a metal's p."}, "notes": ["Our DFT code projects the states on free atoms' orbitals, made orthogonal by Löwdin's method, and our own script averages over energy, so counts and shares are approximate.", "A shell's centre is the mean energy of the middle 80% of its filled states, over all its element's atoms, and its marks are the means around their 10% and 90% points. Its count includes its share of the bonds, so a formally empty shell has one too.", "What a shell has below the lowest energy that is counted, as in the 2s bands of N, O and F, is left out, so its count can be short.", "Energies are from the valence-band top, and states are counted down to −12 eV, or −17 for Rb 4p. A shell may have gaps between its marks, so its centre is a mean and needn't be a level. Weight in a distant band can pull a mark far out, and the centre too.", "The shares of the highest filled and the lowest empty state are means over any states that are degenerate with them. Those within 0.3 eV can differ, since a flatter band nearby can outweigh that state.", "These states are calculated without spin–orbit coupling, which would split I 5p and Rb 4p.", "The remaining notes are on the crystal's structure and ground state.", "The gap in r²SCAN is typically 20 to 30% too narrow, by our tests."], "caution": "Some of these results are doubtful; see the notes after them.", "values": {"filled_shells": {"Rb 4p": {"electrons_per_atom": 6.0, "centre_eV": -9.27, "lower_mark_eV": -9.7, "upper_mark_eV": -9.0}, "I 5p": {"electrons_per_atom": 1.5, "centre_eV": -5.42, "lower_mark_eV": -5.7, "upper_mark_eV": -4.9}, "O 2p": {"electrons_per_atom": 5.1, "centre_eV": -1.96, "lower_mark_eV": -5.6, "upper_mark_eV": -0.3}}, "shares_within_0.3_eV_of_the_valence_band_top_percent": {"O 2p": 98, "the rest": 2}, "shares_within_0.3_eV_of_the_conduction_band_bottom_percent": {"O 2p": 42, "the rest": 58}, "shares_of_the_highest_filled_state_percent": {"O 2p": 99, "the rest": 1}, "shares_of_the_lowest_empty_state_percent": {"O 2p": 37, "the rest": 62}}, "structure": {"cell": {"a": 9.316, "b": 8.506, "c": 8.829}, "sites": [["Rb", "4c", 0, 0.1969, 0.25], ["Rb", "8e", 0.2679, 0, 0], ["I", "4c", 0, 0.7367, 0.25], ["O", "4c", 0, 0.5214, 0.25], ["O", "8f", 0, 0.164, 0.5661], ["O", "8g", 0.1999, 0.7407, 0.25]], "relaxed_in": "r²SCAN", "starting_structure": "a calculated one from the Materials Project"}, "ground_state": {"method": "r²SCAN", "program": "our DFT code", "energy_above_hull_meV_per_atom": 0, "magnetic_order": "none"}, "notes_on_the_results": {"notes": ["The highest energy at which Rb 4p holds most of the states is −8.82 eV, and the next band begins 3.10 eV above that.", "The rest of the states lies in shells that aren't named, such as most elements' outer s, or in no orbital, as between the atoms. At the conduction-band bottom it is so large that the named shells are a poor description. Most metals' empty p shells aren't projected on, so their neighbours' counts and shares take in part of that weight.", "The remaining notes are on the crystal's structure and ground state.", "The crystal's relaxation began in space group Pnna with 36 atoms in the primitive cell, and ended within 0.03 Å of the higher symmetry of space group Cmcm."]}, "run_times": {"this_property": ["Our DFT code, r²SCAN single point with density of states (18 atoms, 48 k-points, 567-point k-mesh for the density of states): 27 s on 16 vCPUs (AMD EPYC)."]}}